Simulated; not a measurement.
{"formula": "LaCo2Si4", "space_group": "Pnma", "property": "plasma frequency and Fermi velocity", "method": {"name": "r²SCAN", "program": "The DFT code and BoltzTraP2 26.3.1", "known_error": "In our tests on 28 metals, its plasma frequencies missed the measured ones by 13% in the median and were mostly too high, most of all in the magnets Fe and FeSn, at 1.7 and 2.6 times the measured."}, "notes": ["BoltzTraP2 interpolated the bands from 636 irreducible k-points. The sums over the Fermi surface are at 300 K, without spin–orbit coupling. The plasma frequency is Drude's, unscreened. All electrons are taken to have one mean free path λ, which isn't calculated. Correlations that make electrons heavier are left out.", "The remaining notes are on the crystal's structure and ground state.", "r²SCAN puts the magnetic metals Cr, Fe and Co too low in energy beside many of their compounds, so one that has been made can seem unstable, most of all where that element is among its competing phases."], "caution": "The crystal's structure or ground state is in some doubt; see the notes after the results.", "structure": {"cell": {"a": 16.119, "b": 3.899, "c": 6.643}, "sites": [["La", "4c", 0.1137, 0.25, 0.0084], ["Co", "4c", 0.2293, 0.25, 0.5489], ["Co", "4c", 0.4636, 0.25, 0.8622], ["Si", "4c", 0.0952, 0.25, 0.499], ["Si", "4c", 0.2926, 0.25, 0.2334], ["Si", "4c", 0.3107, 0.25, 0.8474], ["Si", "4c", 0.4639, 0.25, 0.2154]], "relaxed_in": "r²SCAN", "starting_structure": "a guess, made by putting other elements into a known structure and scaling its cell"}, "values": {"plasma_frequency_eV": 2.47, "rms_fermi_velocity_1e5_m_per_s": 3.4, "resistivity_times_mean_free_path_1e-16_ohm_m2": 29.7, "lowest_plasma_frequency_eV": 1.32, "highest_plasma_frequency_eV": 3.35, "resistivity_times_mean_free_path_along_best_axis_1e-16_ohm_m2": 16.8, "resistivity_times_mean_free_path_along_worst_axis_1e-16_ohm_m2": 103}, "ground_state": {"method": "r²SCAN", "program": "dft", "energy_above_hull_meV_per_atom": 36, "magnetic_order": "none"}, "notes_on_the_results": {"notes": ["The plasma frequency is 3.35 eV along b, 2.31 along c and 1.32 along a, with a root mean square of 2.47. On their own k-mesh, these sums have 0.30 states per eV and atom at the Fermi level.", "The resistivity times λ is 16.8 × 10⁻¹⁶ Ω m² along b, 31.5 along c and 103 along a, with a harmonic mean of 29.7.", "The remaining notes are on the crystal's structure and ground state.", "The crystal's relaxation moved far from the starting structure."]}, "run_times": {"this_property": ["r²SCAN single point with band energies, 7 runs (28 atoms, 112 k-points): from 26 s (bands at 104 k-points) to 69 s (bands at 320 k-points) on 16 vCPUs, summing to 5.4 min.", "BoltzTraP2, band interpolation and Boltzmann transport, 4 runs (28 atoms, 14 bands): from 4 s (45 irreducible k-points) to 5 s (636 irreducible k-points) on 4 vCPUs (AMD EPYC), summing to 17 s.", "Together these used 88 vCPU-minutes."]}}